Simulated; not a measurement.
{"material": "LiHg", "space_group": "Pm-3m (221)", "method": "Plane-wave PAW DFT in our DFT code, on a perfect, fully ordered crystal, which may really be disordered, or stable only at another pressure or temperature. The main method, r²SCAN, relaxed it at 0 K within its space group, and searched its primitive cell for a lower electronic or magnetic state. Its Fermi surface is in r²SCAN, PBEsol, LAK (the meta-GGA of Lebeda, Aschebrock and Kümmel), HSE06 and r²SCAN with spin–orbit coupling, all from that structure and any moments, with no further search. Spin–orbit coupling is left out unless it's named. The interpolated bands were cut into sheets at a row of energies, for a thermal mean at 295 K, and Chambers's formula was summed over the electrons' semiclassical orbits on them, without magnetic breakdown. Except in any section on phonons, the scattering isn't calculated. Every state is assumed to have either the same mean free path λ or the same relaxation time, whose size then cancels from the weak-field Hall coefficient.", "definitions": "The Hall tensor R is that of E = (R B) × J, and is negative for electrons. Its mean is a third of its trace. The Hall density is 1/|eR|, from that mean, and counts the carriers only for a single round pocket. ρλ is the resistivity times an equal path, and its mean is that of the mean conductivity. The Hall mobility is the size of the mean R over the mean resistivity, so in an anisotropic metal it mixes directions. It's left out where the anisotropy is extreme, or puts it above the mobility for every choice of axes. The ballistic conductance is per area of the named plane. x lies along a, y in the plane of a and b, and z at right angles to both.", "tests": "Our tests, as shares of a Hall tensor's largest component (or of 0.5e-10 m³/C, if that is more), for assumed scattering: in the main method, finer meshes and sheets moved about 4,000 metals' tensors at 0 K by a median 0.3%, about one in 100 by over 10%, and the worst by 56%. Our own sum over the triangles stands in for the orbits where the usual sheets failed, where ρλ differs over tenfold between directions, or where the tensors at 0 and 295 K lie very far apart. In PBEsol, VASP with BoltzTraP2 repeated 131 cells of up to 8 atoms within a median 2.5% for equal paths and 5% for equal times, though a tenth were over about 20% off, and the worst 73%. The finer settings moved the mean transverse magnetoresistance at 100 T nm by a median 0.3% of itself and up to 20%, where it's over 0.001%. HSE06's k-mesh is twice as coarse as the others', and neither it nor the phonons' meshes were tested.", "lab_check": "Our Hall coefficients missed their lab check, which was fixed beforehand for equal paths. In 15 nonmagnetic compounds at room temperature, two of them silicides and none an aluminide, the main method's differed from the measured ones by a median 59%, with one sign wrong, and 5 of 14 elements' signs were wrong too. For equal times the compounds' differed by 57%, with no sign wrong. With the phonons' own scattering they differed by 39%, with no sign wrong, in the 14 that gave a value. Most of the measurements are of films or were read off figures, and three doubtful ones were left out. Other studies of three of our worst misses, which we looked for only afterwards, differ from those used by up to tenfold and lie nearer to ours, so these figures may overstate our errors up to twofold.", "series": ["The Hg–Li system: Hall coefficients", "Crystals in Pm-3m with 1 Hg and 1 X in the primitive cell: Hall coefficients", "Crystals in Pm-3m with 1 Li and 1 X in the primitive cell: Hall coefficients"], "with_the_phonons'_scattering": {"method": "The linearised Boltzmann equation was solved at 295 K, at each functional's own 0 K lattice and without spin–orbit coupling, with harmonic phonons and their couplings from density-functional perturbation theory. It leaves out thermal expansion, anharmonicity, defects and all other scattering. The mean free path is ρλ over the resistivity, averaged over three axes.", "by_method": {"r²SCAN": {"Hall_coefficient_1e-10_m3_C": -1.05, "resistivity_uohm_cm": 10.2, "mean_free_path_nm": 8.93, "Hall_mobility_cm2_V_s": 10.0, "cell_lengths_A": [3.297, 3.297, 3.297]}, "PBEsol": {"Hall_coefficient_1e-10_m3_C": -0.982, "resistivity_uohm_cm": 8.86, "mean_free_path_nm": 10.1, "Hall_mobility_cm2_V_s": 11.0, "cell_lengths_A": [3.258, 3.258, 3.258]}, "RPBE": {"Hall_coefficient_1e-10_m3_C": -1.19, "resistivity_uohm_cm": 11.5, "mean_free_path_nm": 8.54, "Hall_mobility_cm2_V_s": 10.0, "cell_lengths_A": [3.412, 3.412, 3.412]}}, "the_resistivity's_lab_check": "This method missed its lab check. At room temperature the main method differed from the measured phonon-limited resistivities of 10 compounds by a factor of 1.6 on average (7 too low). Studies of one compound can differ by 70%. It differed from 16 less certain values, most of which include defects' resistance, by a factor of 1.9 on average (15 too low)."}, "Hall_coefficient_at_295_K_for_assumed_scattering_1e-10_m3_C": {"r²SCAN": {"equal_mean_free_paths": -0.641, "equal_relaxation_times": -0.902}, "PBEsol": {"equal_mean_free_paths": -0.63, "equal_relaxation_times": -0.908}, "LAK": {"equal_mean_free_paths": -0.695, "equal_relaxation_times": -0.955}, "HSE06": {"equal_mean_free_paths": -0.569, "equal_relaxation_times": -0.865}, "r²SCAN with spin–orbit coupling": {"equal_mean_free_paths": -0.456, "equal_relaxation_times": -0.581}}, "its_mean_for_equal_paths": {"sign": "All 5 methods with a value have it negative, though they share that assumption.", "range_across_methods_1e-10_m3_C": 0.239, "as_percent_of_their_mean_size": 40.0}, "from_that_mean": {"r²SCAN": {"sign": "as of electrons", "Hall_density_1e22_per_cm3": 9.74, "Hall_density_per_atom": 1.75, "Hall_mobility_for_each_nm_of_path_cm2_V_s": 0.701}, "PBEsol": {"sign": "as of electrons", "Hall_density_1e22_per_cm3": 9.9, "Hall_density_per_atom": 1.77, "Hall_mobility_for_each_nm_of_path_cm2_V_s": 0.689}, "LAK": {"sign": "as of electrons", "Hall_density_1e22_per_cm3": 8.98, "Hall_density_per_atom": 1.61, "Hall_mobility_for_each_nm_of_path_cm2_V_s": 0.758}, "HSE06": {"sign": "as of electrons", "Hall_density_1e22_per_cm3": 11.0, "Hall_density_per_atom": 1.97, "Hall_mobility_for_each_nm_of_path_cm2_V_s": 0.623}, "r²SCAN with spin–orbit coupling": {"sign": "as of electrons", "Hall_density_1e22_per_cm3": 13.7, "Hall_density_per_atom": 2.46, "Hall_mobility_for_each_nm_of_path_cm2_V_s": 0.481}}, "by_band_in_r²SCAN_for_equal_paths": {"about": "The bands near the Fermi level, upwards in energy, but for those with next to no part. Two that a screw axis sticks together on a face of the zone count as one.", "bands": [{"percent_of_the_conductivity": 2.5, "part_of_the_mean_Hall_coefficient_1e-10_m3_C": 0.191}, {"percent_of_the_conductivity": 85.9, "part_of_the_mean_Hall_coefficient_1e-10_m3_C": -0.032}, {"percent_of_the_conductivity": 11.6, "part_of_the_mean_Hall_coefficient_1e-10_m3_C": -0.8}]}, "magnetoresistance": {"about": "The rise of the resistivity in a field, in % and to no finer than 0.001, for equal paths. It depends only on the field times the path. A mean is over fields and currents along x, y and z. These values have no lab check.", "transverse_mean": {"r²SCAN": {"100 T nm": 0.39, "1000 T nm": 17.0}, "PBEsol": {"100 T nm": 0.39, "1000 T nm": 17.0}, "LAK": {"100 T nm": 0.39, "1000 T nm": 17.0}, "HSE06": {"100 T nm": 0.4, "1000 T nm": 18.0}, "r²SCAN with spin–orbit coupling": {"100 T nm": 0.37, "1000 T nm": 17.0}}, "longitudinal_mean": {"r²SCAN": {"100 T nm": 0.15, "1000 T nm": 5.8}, "PBEsol": {"100 T nm": 0.15, "1000 T nm": 5.8}, "LAK": {"100 T nm": 0.15, "1000 T nm": 5.8}, "HSE06": {"100 T nm": 0.15, "1000 T nm": 5.9}, "r²SCAN with spin–orbit coupling": {"100 T nm": 0.095, "1000 T nm": 4.6}}}, "Fermi_surface": {"r²SCAN": {"rho_lambda_1e-16_ohm_m2": 9.14, "mean_speed_1e5_m_s": 13.1, "ballistic_conductance_1e15_S_m2": {"(001)": 0.771, "(110)": 0.82, "(111)": 0.868}}, "PBEsol": {"rho_lambda_1e-16_ohm_m2": 9.16, "mean_speed_1e5_m_s": 12.5, "ballistic_conductance_1e15_S_m2": {"(001)": 0.77, "(110)": 0.818, "(111)": 0.866}}, "LAK": {"rho_lambda_1e-16_ohm_m2": 9.17, "mean_speed_1e5_m_s": 13.0, "ballistic_conductance_1e15_S_m2": {"(001)": 0.769, "(110)": 0.817, "(111)": 0.865}}, "HSE06": {"rho_lambda_1e-16_ohm_m2": 9.13, "mean_speed_1e5_m_s": 14.2, "ballistic_conductance_1e15_S_m2": {"(001)": 0.773, "(110)": 0.819, "(111)": 0.867}}, "r²SCAN with spin–orbit coupling": {"rho_lambda_1e-16_ohm_m2": 9.46, "mean_speed_1e5_m_s": 12.7, "ballistic_conductance_1e15_S_m2": {"(001)": 0.744, "(110)": 0.792, "(111)": 0.837}}}, "at_0_K": {"Hall_coefficient_1e-10_m3_C": {"r²SCAN": {"equal_mean_free_paths": -0.64, "equal_relaxation_times": -0.903}}, "largest_change_of_a_component_with_finer_meshes_and_sheets_in_r²SCAN": {"equal_mean_free_paths": {"1e-10_m3_C": 0.0, "percent_of_the_largest_component": 0.0}, "equal_relaxation_times": {"1e-10_m3_C": 0.001, "percent_of_the_largest_component": 0.1}}}, "copper_calculated_likewise": {"Hall_coefficient_at_295_K_1e-10_m3_C": {"with_the_phonons'_scattering": {"r²SCAN": -0.399, "PBEsol": -0.389, "RPBE": -0.477}, "equal_mean_free_paths": {"r²SCAN": -0.357, "PBEsol": -0.358, "LAK": -0.35, "HSE06": -0.375}, "equal_relaxation_times": {"r²SCAN": -0.452, "PBEsol": -0.453, "LAK": -0.444, "HSE06": -0.472}}, "transverse_magnetoresistance_at_100_T_nm_percent": {"r²SCAN": 0.027, "PBEsol": 0.027, "LAK": 0.027, "HSE06": 0.028}}, "structure_in_r²SCAN": {"conventional_cell": {"lengths_A": [3.2975, 3.2975, 3.2975], "angles_deg": [90.0, 90.0, 90.0]}, "primitive_vectors_A": [[3.2975, 0.0, 0.0], [0.0, 3.2975, 0.0], [0.0, 0.0, 3.2975]], "fractional_sites": [["Li", 0.0, 0.0, 0.0], ["Hg", 0.5, 0.5, 0.5]]}, "run_times": ["r²SCAN relaxation of the crystal, with a search for lower electronic states, in our DFT code (2 atoms): 22 s on 32 vCPUs (Intel Xeon).", "r²SCAN Fermi sheets at 295 K, with their orbits in a magnetic field, in our DFT code (2 atoms): 42 s on 16 vCPUs (Intel Xeon).", "r²SCAN Fermi sheets at 0 K, with their orbits in a magnetic field, in our DFT code, 2 runs (2 atoms): 5 to 16 s each on 16 vCPUs (AMD EPYC).", "PBEsol Fermi sheets at 295 K, with their orbits in a magnetic field, in our DFT code (2 atoms): 26 s on 16 vCPUs (AMD EPYC).", "LAK Fermi sheets at 295 K, with their orbits in a magnetic field, in our DFT code (2 atoms): 19 s on 16 vCPUs (AMD EPYC).", "HSE06 Fermi sheets at 295 K, with their orbits in a magnetic field, in our DFT code (2 atoms): 30 s on 16 vCPUs (Intel Xeon).", "r²SCAN with spin–orbit coupling Fermi sheets at 295 K, with their orbits in a magnetic field, in our DFT code (2 atoms): 46 s on 16 vCPUs (Intel Xeon).", "r²SCAN phonons and their Hall coefficient, in our DFT code (2 atoms): 119 s on 32 vCPUs (Intel Xeon).", "PBEsol relaxation of the crystal, with a search for lower electronic states, in our DFT code (2 atoms): 15 s on 32 vCPUs (Intel Xeon).", "PBEsol phonons and their Hall coefficient, in our DFT code (2 atoms): 99 s on 32 vCPUs (Intel Xeon).", "RPBE relaxation of the crystal, with a search for lower electronic states, in our DFT code (2 atoms): 16 s on 32 vCPUs (Intel Xeon).", "RPBE phonons and their Hall coefficient, in our DFT code (2 atoms): 136 s on 32 vCPUs (Intel Xeon)."]}